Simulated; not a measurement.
{"formula": "CaMgSiO4", "space_group": "Pnma", "property": "the elastic constants, and the bulk, shear and Young's moduli", "method": {"name": "small strains, starting from the crystal as relaxed in revPBE+D3", "program": "our DFT code", "run_in": "revPBE+D3", "as_run": ["Our DFT code strained the relaxed crystal, in revPBE+D3."], "in_general": "The cell is strained slightly along each independent direction, its atoms are relaxed, and the elastic constants are read from the stresses, in the ground state's own method and magnetic order. The moduli are Hill's means for a dense polycrystal at 0 K. They say how a perfect crystal gives at first, and nothing of when it yields or breaks. Our DFT code, VASP or ABINIT gives the forces and stresses, and our own scripts fit the constants to them. Outside our DFT code they also relax the atoms, and they correct VASP's stress for its cutoff."}, "notes": ["Our DFT code strained the relaxed crystal, in revPBE+D3."], "values": {"bulk_modulus_in_GPa": 104, "shear_modulus_in_GPa": 55, "Young's_modulus_in_GPa": 141}, "structure": {"cell": {"a": 11.074, "b": 6.378, "c": 4.83}, "sites": [["Ca", "4c", 0.2237, 0.25, 0.4761], ["Mg", "4a", 0, 0, 0], ["Si", "4c", 0.4194, 0.25, 0.9111], ["O", "4c", 0.0533, 0.25, 0.7481], ["O", "4c", 0.423, 0.25, 0.2481], ["O", "8d", 0.1478, 0.5437, 0.2718]], "relaxed_in": "revPBE+D3", "starting_structure": "a measured one from the Crystallography Open Database"}, "notes_on_the_results": {"notes": ["Elastic constants in GPa (atoms relaxed under strains of about 1%, x along a and y in the plane of a and b): C₁₁ = 144, C₁₂ = 76.1, C₁₃ = 57.5, C₂₂ = 178, C₂₃ = 70.3, C₃₃ = 219, C₄₄ = 61.2, C₅₅ = 60.9, C₆₆ = 47.8.", "A polycrystal, by Hill's mean: bulk modulus 104 GPa, shear modulus 55.4 GPa, Young's modulus 141 GPa, Poisson's ratio 0.27."]}, "run_times": {"this_calculation": ["Our DFT code, revPBE+D3 relaxation in a fixed cell for the elastic constants, 7 runs (28 atoms, 60 k-points): from 6 s (3 steps) to 40 s (5 steps) on 16 vCPUs, summing to 2.2 min."]}}